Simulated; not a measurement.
{"formula": "NaGaO2", "space_group": "Pna2_1", "property": "point defect", "of": {"defect": "interstitial H"}, "method": {"name": "HSE06 supercell at one k-point, with the atoms held where r²SCAN left them after a search in PBEsol, and corrected for its size", "program": "VASP 6.6.1, with our DFT code for the band gap and the permittivities, and pydefect 0.10.1 for the correction", "known_error": "Hydrogen's levels were 0.09 eV from measured ones on average in eight semiconductors, though in wide gaps it came out deep where a shallow state is also seen."}, "notes": ["Charges from +1 to −1 were calculated, in a supercell of 64 atoms whose images lie 10.5 Å apart. There, at one mean-value k-point, away from Γ, VASP relaxed twelve defect structures with PBEsol, and then, with r²SCAN, the best at each charge that the defect held. A relaxation stops, often at its first step in the second functional, once it is predicted to gain under 4 meV more in the first or 8 meV in the second, and that gain is counted. One that runs out of steps may have up to 50 meV left. The size correction (after Kumagai and Oba) uses a static permittivity of 5.3 to 6.8 by axis.", "Only its likeliest places were calculated, so a lower one may have been missed. Only the nearest neighbours are listed, so longer bonds may be left out.", "The remaining notes are on the crystal's structure and ground state.", "The gap in r²SCAN is typically 20 to 30% too narrow, by our tests."], "caution": "Some of these results are doubtful; see the notes after them.", "values": {"host_band_gap_eV": 4.66, "stable_charges": [1, -1], "transition_levels": [{"charges": "+1/-1", "above_valence_band_eV": 4.28, "below_conduction_band_eV": 0.38}]}, "structure": {"cell": {"a": 5.516, "b": 7.189, "c": 5.284}, "sites": [["Na", "4a", 0.0673, 0.1225, 0], ["Ga", "4a", 0.0639, 0.6262, 0.0159], ["O", "4a", 0.0398, 0.5888, 0.3617], ["O", "4a", 0.1124, 0.1632, 0.4353]], "relaxed_in": "r²SCAN", "starting_structure": "a measured one from the Crystallography Open Database"}, "ground_state": {"method": "r²SCAN", "program": "our DFT code", "energy_above_hull_meV_per_atom": 0, "magnetic_order": "none"}, "notes_on_the_results": {"notes": ["VASP then ran HSE06 on three of the defect's structures and on the perfect cell, with the atoms held. Those are the states that were stable in r²SCAN or might become so, and the hybrid hasn't tested any other charge. The valence-band top is the perfect cell's highest level, moved by r²SCAN's step from its k-point to the true top, and the gap of 4.7 eV is HSE06's by our DFT code.", "As the Fermi level rises through the gap, the defect's charge goes from +1 to −1. (+1/−1) lies 4.28 eV above the valence-band top and 0.38 eV below the conduction-band bottom. It takes more than one electron at once (negative U), and there the charge 0 lies 0.25 eV higher by a hydrogen-like estimate.", "Counting from the valence-band top, the study from r²SCAN's energies, in the same gap, has (+1/−1) at 4.10 eV.", "At a charge of +1, it has 1 O at 0.98 Å, and one Na atom has moved 1.1 Å away from it. At a charge of −1, it has 2 Ga at 1.87 to 1.91 Å and 3 Na at 2.12 to 2.69 Å.", "HSE06 often makes so wide a gap too narrow, by a few tenths of an eV or, in the widest, by over 2 eV, so levels may lie further from one edge or both than is given, and one just inside the true gap may be missed."]}, "run_times": {"this_property": ["Our DFT code, r²SCAN single point (16 atoms, 48 k-points): 7 s on 4 vCPUs (AMD EPYC).", "Our DFT code, HSE06 single point with band energies (16 atoms, 36 k-points, bands at 1 k-point): 28 s on 16 vCPUs (Intel Xeon).", "Our DFT code, r²SCAN single point with band energies (16 atoms, 96 k-points, bands at 4 k-points): 17 s on 4 vCPUs (Intel Xeon 6975P-C).", "Our DFT code, r²SCAN DFPT Γ-point phonons, permittivity and Born charges with their ground state (16 atoms, 48 k-points, further k-points of its own for the field's response): 1.7 min on 4 vCPUs (Intel Xeon 6975P-C).", "pydefect, finite-size charge corrections, 14 runs: 2 to 3 s each on 4 vCPUs, summing to 30 s.", "Its runs, timed or not, include those on the perfect crystal, and the semilocal search for the defect's structures."]}}